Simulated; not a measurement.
{"case": "Al in place of Si at the interface of TiSi(001) on Si(111)", "method": "The results below are calculated by density functional theory, and not measured. Each follows the name of its functional. The learned potential PET-MAD relaxed 237 starting structures. From its lowest and displacements of the best, r²SCAN in our DFT code (PAW, 500 eV, Gaussian smearing of 0.1 eV) relaxed 23 to 0.02 eV/Å on a shifted 3×3 k-mesh, and gave the listed sites' values on 6×6. The slab has a dipole correction. Its two ends are held, at the distance that PET-MAD's relaxation or else the clean cell gave, unless r²SCAN's stress across it was over 0.3 GPa and so reset that. HSE06, also in our DFT code, ran on the whole cell at r²SCAN's structures. Its value is its difference from r²SCAN on 4×4, added to r²SCAN's. Taking that on 3×3 instead moves the energies and shifts that are given by up to 0.02 eV. For 1 of HSE06's sites our DFT code warned that a state with a gap or unpaired electrons might lie lower, which wasn't pursued. Band edges are the bulk crystal's in the same functional, placed in the cell by the potential at its atoms. For the lower density, only each region's lowest site, and any undistorted rival of a distorted one, were relaxed again by r²SCAN in a wider cell, with spin where they had it and values on 3×3. The meshes leave a change of under about 0.03 eV between the densities unresolved. A site has spin only where a moment is given. Nothing has spin–orbit coupling.", "check_against_measurements": "This method failed its check against measurements: r²SCAN missed 14 segregation and partition energies at silicides and germanides by 0.46 eV (root mean square), against 0.28 eV for guessing zero, though nearly all of those rest on one study each and about half weren't at equilibrium. Its shifts at the lowest site missed 22 measured changes in the effective barrier, mostly at unknown densities of dopant, by 0.26 eV, against 0.29 eV for guessing no change, and had the right sign for only 11 of the 15 that were 0.1 eV or more. No measurement tested the segregation energy from the semiconductor's interior, which site is lowest, the barriers themselves, or any value in HSE06 or at the lower density.", "numerical_checks": "In 24 cases at contacts, r²SCAN single points in VASP came within 0.08 eV of our DFT code's for one segregation energy each and any shift, and a finer k-mesh moved those by up to 0.04 eV. A longer search found no lower site for that energy but for a form of Se in Si that only a dense sheet can take. A slab thinner by a fifth moved four dopants' energies at one contact by up to 0.07 eV from the semiconductor's interior and 0.13 eV from the metal's.", "limits": "This is one ordered interface at 0 K, with one dopant atom in each cell. It has no steps, dislocations, vacancies, clusters or second phases, which can dominate a real sample, and nothing tests whether so much of the dopant would dissolve.", "interface": "Calculated figures here are r²SCAN's, unless another method is named. TiSi (FeB type, space group Pnma, with a = 6.51, b = 3.63 and c = 4.99 Å before straining) is laid with its (001) face on Si(111), and its [0 1 0] direction along the semiconductor's [1 0 −1]. The semiconductor has r²SCAN's own lattice, and the contact is strained to fit it, by +6.0% along that direction and +2.5% across it. That leaves it under a mean tension of 7.7 GPa, which a relaxed film lacks. That stress lowers a dopant's energy inside the contact by about 0.24 eV for each 5 Å³ that it adds, and does the opposite for one that shrinks the crystal. This orientation was picked because it fits a small cell, and needn't be the one in which a real film grows. The Si ends in a plane of 4 Si. The next plane has 2 Ti and 2 Si, and the one over it 2 Ti and 2 Si. The bonds from the semiconductor to the contact, up to 1.2 times the sum of the covalent radii, are 10 Si–Ti of 2.65 to 2.97 Å and 2 Si–Si of 2.34 Å. The slab has 29 Å of the semiconductor under 16 Å of the contact. The contact's far face is held on the strained crystal's sites, and is bare. Hydrogen closes every bond of the semiconductor's far face. The learned potential PET-MAD searched over where each crystal ends and how the two lie, with single atoms of Ti and Si added or removed, and r²SCAN relaxed 4 of its lowest structures. The lowest of those was taken. Short anneals with that potential then found no lower arrangement of the same atoms. The search may have missed a lower structure, and kept only abrupt ones, so any mixing or further reaction of the two crystals is left out. The structure wasn't compared with a measured one.", "definitions": "The segregation energy is that of the cell with Al on the lowest site found at the interface, less that with it on the lowest found in one side's interior, both in place of Si. It is negative where the dopant prefers the interface, which reaches from about 4.4 Å under the boundary to 3.8 Å over it. The boundary is the height at which Si, below, meets TiSi. The energies in sites count from that lowest site at the interface. Every cell is neutral and has one dopant, so in an interior too the dopants form a sheet. Its carriers can pass to the other side, 1 to 2 nm away, so that reference isn't a bulk crystal's at a set Fermi level. The shift is the doped cell's barrier for electrons less the clean cell's, from the electrostatic potential at the deep atoms of each side, so that it includes any band bending in the first 1 to 2 nm. The barrier for holes changes by as much the other way. A barrier lies between the Fermi level and a band edge of bulk Si, and is negative where the Fermi level is in that band. Al was also tried in place of Ti or as an interstitial, with DFT only where the potential put that near the lowest. Sites that replace different atoms are compared at the chemical potentials that the crystals Si and TiSi set.", "warnings": ["In r²SCAN the fit leaves TiSi under a mean tension of 7.7 GPa, which can move a misfitting dopant's energy there by tenths of an eV from a relaxed film's.", "Some of these results are doubtful; see the notes after them."], "dopant_density_in_1e14_per_cm2": 1.95, "segregation_energy_eV": {"from the interior of Si": {"r2SCAN": -0.94, "HSE06": -1.12}, "from the interior of TiSi": {"r2SCAN": -0.54, "HSE06": -0.58}}, "electron_barrier_shift_eV": {"r2SCAN": 0.39, "HSE06": 0.47}, "lowest_site_at_the_interface": {"relaxed_in": "r2SCAN", "place": "the second atomic layer of Si", "sort": "in place of Si", "height_over_the_boundary_A": -1.9, "neighbours": "4 Si at 2.41 to 2.49 Å and 1 Ti at 2.69 Å", "replaces_atom": 71}, "partition_energy_eV": {"inside TiSi less inside Si": {"r2SCAN": -0.39, "HSE06": -0.54}}, "barriers_eV": {"r2SCAN": {"clean": {"for electrons": 0.24, "for holes": 0.53}, "doped": {"for electrons": 0.63, "for holes": 0.14}}, "HSE06": {"clean": {"for electrons": 0.35, "for holes": 0.8}, "doped": {"for electrons": 0.82, "for holes": 0.33}}}, "at_a_lower_density_in_r2SCAN": {"dopant_density_in_1e14_per_cm2": 0.49, "segregation_energy_eV": {"from the interior of Si": -0.86, "from the interior of TiSi": -0.63}, "electron_barrier_shift_eV": 0.1, "neighbours_at_the_interface": "4 Si at 2.40 to 2.49 Å and 1 Ti at 2.69 Å"}, "sites": [{"relaxed_in": "r2SCAN", "place": "the interior of Si", "sort": "in place of Si", "height_over_the_boundary_A": -14.4, "neighbours": "4 Si at 2.41 to 2.43 Å", "replaces_atom": 36, "counts_as_the_interface": false, "energy_eV": {"r2SCAN": 0.94, "HSE06": 1.12}, "raises_the_upper_ends_levels_against_the_lowers_by_eV": {"r2SCAN": -0.62}}, {"relaxed_in": "r2SCAN", "place": "the sixth atomic layer of Si", "sort": "in place of Si", "height_over_the_boundary_A": -8.1, "neighbours": "4 Si at 2.39 to 2.43 Å", "replaces_atom": 40, "counts_as_the_interface": false, "energy_eV": {"r2SCAN": 0.86}, "raises_the_upper_ends_levels_against_the_lowers_by_eV": {"r2SCAN": -0.55}}, {"relaxed_in": "r2SCAN", "place": "the third atomic layer of Si", "sort": "in place of Si", "height_over_the_boundary_A": -4.1, "neighbours": "4 Si at 2.38 to 2.45 Å", "replaces_atom": 70, "counts_as_the_interface": true, "energy_eV": {"r2SCAN": 0.49, "HSE06": 0.57}, "electron_barrier_shift_eV": {"r2SCAN": 0.49, "HSE06": 0.69}}, {"relaxed_in": "r2SCAN", "place": "the second atomic layer of Si", "sort": "in place of Si", "height_over_the_boundary_A": -1.9, "neighbours": "4 Si at 2.41 to 2.49 Å and 1 Ti at 2.69 Å", "replaces_atom": 71, "counts_as_the_interface": true, "energy_eV": {"r2SCAN": 0.0, "HSE06": 0.0}, "electron_barrier_shift_eV": {"r2SCAN": 0.39, "HSE06": 0.47}}, {"relaxed_in": "r2SCAN", "place": "the first atomic layer of Si", "sort": "in place of Si", "height_over_the_boundary_A": -1.2, "neighbours": "4 Si at 2.42 to 2.44 Å and 2 Ti at 2.95 Å", "replaces_atom": 72, "counts_as_the_interface": true, "energy_eV": {"r2SCAN": 0.23}, "electron_barrier_shift_eV": {"r2SCAN": 0.27}}, {"relaxed_in": "r2SCAN", "place": "the first atomic layer of Si", "sort": "in place of Si", "height_over_the_boundary_A": -0.6, "neighbours": "3 Si at 2.45 to 2.53 Å and 2 Ti at 2.75 to 2.97 Å", "replaces_atom": 76, "counts_as_the_interface": true, "energy_eV": {"r2SCAN": 0.23}, "electron_barrier_shift_eV": {"r2SCAN": 0.19}}, {"relaxed_in": "r2SCAN", "place": "the second atomic layer of TiSi", "sort": "in place of Si", "height_over_the_boundary_A": 1.6, "neighbours": "2 Si at 2.58 Å and 6 Ti at 2.73 to 2.96 Å", "replaces_atom": 91, "counts_as_the_interface": true, "energy_eV": {"r2SCAN": 0.1, "HSE06": 0.08}, "electron_barrier_shift_eV": {"r2SCAN": 0.02, "HSE06": 0.03}}, {"relaxed_in": "r2SCAN", "place": "the interior of TiSi", "sort": "in place of Si", "height_over_the_boundary_A": 9.1, "neighbours": "2 Si at 2.49 to 2.50 Å and 7 Ti at 2.63 to 2.83 Å", "replaces_atom": 110, "counts_as_the_interface": false, "energy_eV": {"r2SCAN": 0.54, "HSE06": 0.58}}], "change_in_an_electrons_potential_energy": {"about": "In r²SCAN, with the dopant on that lowest site: the median over the other atoms in slices of 4 Å, against the deep atoms of Si.", "height_over_the_boundary_A": [-30, -27, -22, -18, -14, -10, -5, -1, 2, 6, 10, 14, 17], "eV": [0.0, 0.0, 0.0, 0.0, 0.0, 0.0, 0.0, -0.13, -0.34, -0.37, -0.38, -0.39, -0.39]}, "structures": {"about": "Cartesian positions in Å, both relaxed in r²SCAN. The doped one has the lowest site at the interface, and began from PET-MAD's relaxed structure. Atoms count from 1.", "cell": [[7.6993, 0.0, 0.0], [-3.8496, 6.6678, 0.0], [0.0, 0.0, 61.125]], "boundary_z": 38.04, "held_atoms": [1, 2, 8, 9, 15, 16, 22, 23, 29, 30, 31, 32, 119, 120, 121, 122, 137, 138, 139, 140], "clean": ["Si -1.911 3.332 7.995", "Si 0.014 4.444 8.755", "Si 0.013 4.444 11.110", "Si 1.937 5.555 11.896", "Si 1.936 5.555 14.253", "Si -3.839 6.666 15.039", "Si -3.840 6.666 17.397", "Si -3.835 6.666 7.995", "Si 1.939 1.110 8.755", "Si 1.938 1.110 11.110", "Si 3.862 2.221 11.897", "Si 3.861 2.221 14.253", "Si -1.914 3.333 15.040", "Si -1.915 3.333 17.397", "Si 1.939 3.333 7.995", "Si 3.864 4.444 8.755", "Si 3.862 4.443 11.110", "Si -1.913 5.555 11.896", "Si -1.914 5.555 14.253", "Si 0.011 6.666 15.040", "Si 0.010 6.666 17.397", "Si 0.014 6.666 7.995", "Si 5.788 1.110 8.754", "Si 5.787 1.110 11.109", "Si 0.012 2.221 11.896", "Si 0.011 2.221 14.253", "Si 1.935 3.333 15.039", "Si 1.934 3.333 17.397", "H -1.911 3.333 6.500", "H -3.835 6.666 6.500", "H 1.939 3.333 6.500", "H 0.014 6.666 6.500", "Si 1.934 1.110 18.183", "Si 1.933 1.110 20.540", "Si 3.857 2.221 21.327", "Si 3.856 2.220 23.685", "Si -1.919 3.334 24.468", "Si -1.919 3.334 26.824", "Si 0.005 4.440 27.617", "Si 0.004 4.436 29.976", "Si 1.928 5.563 30.738", "Si 0.009 4.444 18.184", "Si 0.008 4.444 20.542", "Si 1.932 5.556 21.327", "Si 1.931 5.556 23.684", "Si -3.844 6.666 24.474", "Si -3.844 6.665 26.832", "Si 1.929 1.114 27.612", "Si 1.929 1.118 29.968", "Si 3.854 2.213 30.777", "Si 5.783 1.110 18.183", "Si 5.782 1.110 20.540", "Si 0.007 2.221 21.327", "Si 0.006 2.220 23.685", "Si 1.931 3.334 24.468", "Si 1.930 3.334 26.824", "Si 3.854 4.440 27.617", "Si 3.854 4.436 29.976", "Si -1.921 5.563 30.738", "Si 3.859 4.444 18.184", "Si 3.858 4.444 20.541", "Si -1.917 5.556 21.327", "Si -1.918 5.556 23.684", "Si 0.006 6.666 24.474", "Si 0.005 6.665 26.832", "Si 5.779 1.114 27.612", "Si 5.779 1.118 29.968", "Si 0.004 2.213 30.777", "Si 1.928 5.552 33.089", "Si 3.853 6.650 33.889", "Si 3.854 6.508 36.248", "Si 1.929 1.112 36.905", "Si 3.853 2.230 33.144", "Si -1.921 3.356 33.908", "Si -1.919 3.413 36.254", "Si 0.005 4.318 37.330", "Si -1.921 5.552 33.089", "Si 0.003 6.650 33.889", "Si 0.005 6.508 36.248", "Si 5.778 1.112 36.905", "Si 0.004 2.230 33.144", "Si 1.928 3.356 33.908", "Si 1.931 3.412 36.254", "Si 3.854 4.318 37.329", "Ti 3.850 0.191 38.874", "Ti 1.938 0.978 41.368", "Ti 1.942 4.368 42.406", "Ti 3.853 3.527 39.925", "Si 0.012 5.848 41.343", "Si 1.928 2.022 39.066", "Si 1.931 5.351 39.881", "Si 3.861 2.545 42.335", "Ti 3.857 0.167 43.737", "Si 1.935 2.013 43.801", "Ti 0.000 0.191 38.874", "Ti 5.788 0.978 41.368", "Ti -1.908 4.368 42.406", "Ti 0.004 3.527 39.925", "Si 3.862 5.848 41.343", "Si 5.778 2.022 39.066", "Si -1.918 5.351 39.881", "Si 0.011 2.545 42.335", "Ti 0.007 0.167 43.737", "Si 5.784 2.013 43.801", "Ti 1.942 1.039 46.177", "Ti 1.941 4.378 47.307", "Ti 3.857 3.505 44.856", "Si 0.013 5.871 46.235", "Si 1.935 5.334 44.803", "Si 3.862 2.540 47.241", "Ti 3.855 0.166 48.613", "Ti 1.939 1.039 51.080", "Ti 1.932 4.351 52.161", "Ti 3.854 3.508 49.744", "Si 0.008 5.880 51.119", "Si 1.933 2.002 48.684", "Si 1.932 5.345 49.681", "Si 3.856 2.541 52.131", "Ti 3.848 0.161 53.492", "Ti 3.848 3.495 54.625", "Si 1.923 2.001 53.554", "Si 1.923 5.335 54.562", "Ti 5.791 1.040 46.176", "Ti -1.909 4.378 47.307", "Ti 0.008 3.505 44.856", "Si 3.863 5.871 46.235", "Si -1.915 5.334 44.803", "Si 0.012 2.540 47.241", "Ti 0.005 0.166 48.613", "Ti 5.789 1.039 51.080", "Ti -1.917 4.351 52.161", "Ti 0.005 3.508 49.744", "Si 3.858 5.880 51.119", "Si 5.782 2.002 48.684", "Si -1.917 5.345 49.681", "Si 0.007 2.541 52.131", "Ti -0.002 0.161 53.492", "Ti -0.002 3.495 54.625", "Si 5.773 2.001 53.554", "Si -1.926 5.335 54.562"], "doped": ["Si -1.911 3.332 7.928", "Si 0.014 4.444 8.688", "Si 0.014 4.442 11.043", "Si 1.938 5.553 11.831", "Si 1.938 5.551 14.188", "Si -3.837 6.662 14.974", "Si -3.837 6.660 17.332", "Si -3.835 6.666 7.928", "Si 1.939 1.110 8.688", "Si 1.939 1.108 11.044", "Si 3.863 2.219 11.831", "Si 3.863 2.217 14.189", "Si -1.912 3.329 14.976", "Si -1.912 3.327 17.334", "Si 1.939 3.333 7.928", "Si 3.864 4.444 8.688", "Si 3.864 4.442 11.044", "Si -1.911 5.553 11.831", "Si -1.912 5.551 14.188", "Si 0.013 6.662 14.975", "Si 0.012 6.660 17.334", "Si 0.014 6.666 7.928", "Si 5.788 1.110 8.687", "Si 5.788 1.108 11.043", "Si 0.013 2.219 11.831", "Si 0.013 2.217 14.188", "Si 1.937 3.329 14.975", "Si 1.937 3.327 17.334", "H -1.911 3.333 6.433", "H -3.835 6.666 6.433", "H 1.939 3.333 6.433", "H 0.014 6.666 6.433", "Si 1.936 1.104 18.119", "Si 1.935 1.102 20.477", "Si 3.861 2.213 21.260", "Si 3.860 2.211 23.616", "Si -1.918 3.323 24.404", "Si -1.919 3.321 26.760", "Si 0.009 4.428 27.532", "Si 0.009 4.420 29.881", "Si 1.917 5.543 30.669", "Si 0.012 4.438 18.123", "Si 0.011 4.436 20.482", "Si 1.936 5.549 21.267", "Si 1.936 5.548 23.627", "Si -3.840 6.657 24.420", "Si -3.840 6.656 26.783", "Si 1.934 1.106 27.563", "Si 1.933 1.108 29.924", "Si 3.858 2.202 30.739", "Si 5.787 1.104 18.119", "Si 5.787 1.102 20.477", "Si 0.011 2.212 21.267", "Si 0.010 2.211 23.626", "Si 1.938 3.323 24.404", "Si 1.939 3.321 26.760", "Si 3.859 4.428 27.564", "Si 3.858 4.424 29.927", "Si -1.900 5.542 30.669", "Si 3.861 4.438 18.121", "Si 3.861 4.437 20.479", "Si -1.914 5.549 21.267", "Si -1.915 5.548 23.626", "Si 0.010 6.660 24.413", "Si 0.009 6.660 26.773", "Si 5.782 1.106 27.563", "Si 5.783 1.108 29.924", "Si 0.008 2.219 30.723", "Si 1.927 5.537 33.017", "Si 3.859 6.639 33.750", "Al 3.857 6.407 36.148", "Si 1.932 1.106 36.907", "Si 3.857 2.219 33.115", "Si -1.920 3.351 33.884", "Si -1.946 3.405 36.250", "Si 0.007 4.312 37.305", "Si -1.909 5.535 33.016", "Si 0.009 6.632 33.851", "Si 0.007 6.519 36.233", "Si 5.782 1.106 36.907", "Si 0.008 2.233 33.092", "Si 1.935 3.352 33.884", "Si 1.958 3.406 36.249", "Si 3.857 4.270 37.428", "Ti 3.857 0.190 38.848", "Ti 1.939 0.987 41.360", "Ti 1.938 4.373 42.400", "Ti 3.856 3.505 39.967", "Si 0.009 5.850 41.326", "Si 1.947 2.020 39.048", "Si 1.938 5.342 39.854", "Si 3.857 2.541 42.347", "Ti 3.855 0.160 43.732", "Si 1.930 2.011 43.801", "Ti 0.006 0.171 38.805", "Ti 5.775 0.988 41.359", "Ti -1.918 4.373 42.399", "Ti 0.007 3.518 39.923", "Si 3.857 5.862 41.322", "Si 5.770 2.023 39.046", "Si -1.920 5.342 39.854", "Si 0.008 2.548 42.329", "Ti 0.006 0.164 43.733", "Si 5.784 2.011 43.800", "Ti 1.936 1.039 46.175", "Ti 1.937 4.380 47.306", "Ti 3.856 3.505 44.857", "Si 0.010 5.871 46.230", "Si 1.934 5.333 44.799", "Si 3.859 2.539 47.239", "Ti 3.853 0.164 48.613", "Ti 1.936 1.040 51.079", "Ti 1.929 4.350 52.161", "Ti 3.853 3.508 49.745", "Si 0.005 5.880 51.119", "Si 1.931 2.002 48.683", "Si 1.930 5.346 49.680", "Si 3.854 2.541 52.131", "Ti 3.848 0.161 53.492", "Ti 3.848 3.495 54.625", "Si 1.923 2.001 53.555", "Si 1.923 5.335 54.562", "Ti 5.788 1.039 46.175", "Ti -1.913 4.381 47.306", "Ti 0.006 3.505 44.854", "Si 3.860 5.871 46.231", "Si -1.917 5.333 44.798", "Si 0.009 2.541 47.238", "Ti 0.004 0.165 48.612", "Ti 5.785 1.041 51.079", "Ti -1.921 4.350 52.161", "Ti 0.003 3.508 49.745", "Si 3.855 5.880 51.119", "Si 5.781 2.002 48.683", "Si -1.920 5.346 49.681", "Si 0.005 2.541 52.131", "Ti -0.002 0.161 53.492", "Ti -0.002 3.495 54.625", "Si 5.773 2.001 53.555", "Si -1.926 5.335 54.562"]}, "notes_on_the_results": {"warnings": ["In r²SCAN a site in the second atomic layer of TiSi is only 0.10 eV over the interface's lowest and gives a shift of +0.02 eV, so the shift hangs on which is taken.", "On some of the other sites r²SCAN's Fermi level reaches a band edge, which limits their shifts."]}, "run_times": ["r²SCAN relaxation in our DFT code, 24 runs (140 atoms): 146 to 366 s each on 16 vCPUs (AMD EPYC).", "search of the dopant's sites with the learned potential PET-MAD (140 atoms): 622 s on 16 vCPUs (AMD EPYC).", "r²SCAN single point in our DFT code, 26 runs (2 to 140 atoms): 3 to 703 s each on 16 vCPUs (AMD EPYC).", "HSE06 single point in our DFT code, 12 runs (140 atoms): 194 to 485 s each on 32 vCPUs (AMD EPYC).", "r²SCAN relaxation in our DFT code, 4 runs (560 atoms): 581 to 1,206 s each on 60 vCPUs (AMD EPYC, Intel Xeon).", "r²SCAN single point in our DFT code, 4 runs (560 atoms): 340 to 1,366 s each on 60 vCPUs (AMD EPYC).", "r²SCAN band edges of a bulk crystal in our DFT code, 2 runs (2 atoms): 5 s each on 16 vCPUs (AMD EPYC).", "HSE06 band edges of a bulk crystal in our DFT code (2 atoms): 7 s on 16 vCPUs (AMD EPYC)."]}